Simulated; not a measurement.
{"formula": "Ti5Mn4Sn", "space_group": "P4/mmm", "property": "orbital make-up of the electronic states", "method": {"name": "r²SCAN, with Löwdin's projections of the states", "program": "our DFT code", "known_error": "In our tests on 61 crystals, our DFT code and VASP agreed within 0.05 eV on a centre and 1 point on a share nine times in ten, but another choice of orbitals often changes a share by 10 to 60% of itself, and typically moves a centre by 0.1 eV, or by 0.3 for an early metal's d and 0.7 for a metal's p."}, "notes": ["Our DFT code projects the states on free atoms' orbitals, made orthogonal by Löwdin's method, and our own script averages over energy, so counts and shares are approximate.", "A shell's centre is the mean energy of the middle 80% of its filled states, over all its element's atoms, and its marks are the means around their 10% and 90% points. Its count includes its share of the bonds, so a formally empty shell has one too.", "Energies are from the Fermi level, and states are counted down to −12 eV, or −17 for Ti 3d, Sn 5s and Sn 5p. A shell may have gaps between its marks, so its centre is a mean and needn't be a level. Weight in a distant band can pull a mark far out, and the centre too.", "Densities of states are of both spins, and are converged to about 5%, except beside narrow peaks and in dips. Those at the Fermi level are averaged over about 0.1 eV, so beside a steep edge they take in its tail.", "The rest of the states lies in shells that aren't named, such as most elements' outer s, or in no orbital, as between the atoms. Most metals' empty p shells aren't projected on, so their neighbours' counts and shares take in part of that weight.", "These states are calculated without spin–orbit coupling, which would split Sn 5p.", "The remaining notes are on the crystal's structure and ground state.", "r²SCAN can give a metal moments that are too large, or that the real one lacks, and can choose the wrong order.", "r²SCAN's large moments on Mn made several metals' volumes over 5% too large in our tests."], "caution": "The crystal's structure or ground state is in some doubt; see the notes after the results.", "structure": {"cell": {"a": 3.189, "c": 15.46}, "sites": [["Ti", "1a", 0, 0, 0], ["Ti", "2g", 0, 0, 0.1973], ["Ti", "2g", 0, 0, 0.3812], ["Mn", "2h", 0.5, 0.5, 0.0972], ["Mn", "2h", 0.5, 0.5, 0.294], ["Sn", "1d", 0.5, 0.5, 0.5]], "relaxed_in": "r²SCAN", "starting_structure": "a calculated one from the Alexandria database"}, "values": {"filled_shells": {"Ti 3d": {"electrons_per_atom": 3.0, "centre_eV": -1.67, "lower_mark_eV": -3.5, "upper_mark_eV": -0.3}, "Mn 3d": {"electrons_per_atom": 5.8, "centre_eV": -2.17, "lower_mark_eV": -3.3, "upper_mark_eV": -0.5}, "Sn 5s": {"electrons_per_atom": 1.4, "centre_eV": -8.41, "lower_mark_eV": -10.7, "upper_mark_eV": -3.8}, "Sn 5p": {"electrons_per_atom": 3.1, "centre_eV": -3.72, "lower_mark_eV": -7.2, "upper_mark_eV": -1.1}}, "states_at_the_fermi_level_per_eV_per_atom": 0.93, "mean_states_per_eV_per_atom_in_ranges_from_the_fermi_level": {"−1.5 to 0 eV": 0.98, "−0.3 to 0 eV": 1.17, "0 to 0.3 eV": 0.83, "0 to 1.5 eV": 0.92}, "shares_at_the_fermi_level_percent": {"Ti 3d": 49, "Mn 3d": 34, "Sn 5p": 2, "the rest": 15}, "states_at_the_fermi_level_per_eV_per_atom_of_its_element": {"Ti 3d": 0.92, "Mn 3d": 0.79, "Sn 5s": 0.031, "Sn 5p": 0.18}}, "ground_state": {"method": "r²SCAN", "program": "our DFT code", "energy_above_hull_meV_per_atom": 84, "magnetic_order": "antiferromagnetic", "kind_of_order_is_decided_in_this_method": false}, "notes_on_the_results": {"notes": ["Within 1.5 eV of the Fermi level the density of states, per eV and atom and averaged over about 0.1 eV, is highest (1.21) at −0.15 eV. Within 1.5 eV of the Fermi level it is lowest (0.73) at −1.25 eV.", "The remaining notes are on the crystal's structure and ground state.", "The magnetic order is undecided, since the lowest states are too close to rank with confidence."]}, "run_times": {"this_property": ["Our DFT code, r²SCAN single point with density of states (20 atoms, 363 k-points, 1,323-point k-mesh for the density of states, spin-polarised): 96 s on 16 vCPUs (AMD EPYC)."]}}